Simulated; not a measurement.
{"what": "The passage of one Mn atom through monolayer 1H-TaS₂ with one S vacancy in the upper face.", "series": ["Metals through monolayer 1H-TaS₂ with one S vacancy in the upper face (the metal changes)", "Mn through openings in monolayer 1H-TaS₂ (the opening changes)", "Mn through sheets with one chalcogen vacancy in the upper face (the sheet changes)"], "method": "Plane-wave PAW DFT in our DFT code, with a smooth cutoff about 480 eV, Gaussian smearing of 0.1 eV, a dipole correction and a search for lower electronic states at each minimum and top. Structures, and every value that names no other method, are from rev-vdW-DF2 on a shifted 2×2 k-mesh, at its own lattice constant. The values of r²SCAN+rVV10, RPBE are single points at those structures, and not their own minima or saddles. RPBE has no dispersion. In our tests r²SCAN+rVV10 made cells of this sheet magnetic with no guest, which is probably false and makes that method's values noisy. Each value under energies includes the change that rev-vdW-DF2 gave on a shifted 4×4 k-mesh. The periodic cell is neutral, with one guest, and the sheet free-standing, with no substrate, metal film or field. Energies are static, with no zero-point or thermal terms, and with collinear spin and no spin–orbit coupling.", "search": "The learned potential PET-MAD-S 1.6 proposed the structures: it dropped the atom on up to ten spots of each face (or of one, where they're alike) and put it at 16 random places in the sheet, all within 2.5 Å of the defect's middle, and relaxed 15 ways through, of which 3 had their minima relaxed in DFT. The minima and tops given here were then relaxed in rev-vdW-DF2, with every atom free and the cell fixed, the tops by a climbing elastic band. The atom was also dropped into the widest channel in rev-vdW-DF2 itself. The path is the lowest over all those hops, which may be joined through copies by symmetry. Hops that looked far lower than the highest weren't climbed. No path was tried on which the atom stays behind in place of one of the sheet's, so a lower route may exist.", "lab_check": "The barriers are unchecked, as we found no measured one for a metal's passage through a known opening. Against related measurements, mostly on supported sheets or bulk crystals, r²SCAN+rVV10 missed two of our marks. Taking a top under the free atom's energy plus 0.3 eV as passable, it gave 4 of 5 reported outcomes (3 of them inferred with DFT's help), but not the only one that was blocked, Au at bilayer silica. For K on graphene it gave a binding 46% (0.46 eV) stronger, and a height just over 7% lower, than those on graphite, against marks of 25% and 7%. It met our marks on 6 bond lengths in graphene's holes (1.2% off on average; 4 are EXAFS fits of N-doped carbon powders) and on adatoms' sites and magnetism (5 of 6 right, but not Co's site).", "known_errors": "The search can miss a lower path or minimum. A second one, with other random starts and twice the effort, moved 5 of 58 random cases' barriers by over 0.1 eV: one down by 0.4 eV (53%), and four up by 8 to 14%. Another learned potential led DFT to a barrier over 0.1 eV lower in 2 of 27 (by 4 to 5%), and to such a deeper minimum in 1 of 28 (by 7% of its binding). Cells about twice as large moved 10 barriers by 0.05 eV on average (1.5% of their mean, but 45% of the smallest), and their binding energies by up to 7%, though the cases that depend most on the k-mesh weren't among them. In 4 cases VASP, on the same structures, differed by up to 0.02 eV in the barrier (at most 8%) and up to 0.13 eV in the binding energy (29% of that one).", "definitions": "A minimum counts if the guest has pulled none of the sheet's atoms from its place and lies within 3.3 Å of the defect's axis, or else only where no other was found. A landing is the lowest such one that an atom dropped from that side relaxed into, which can lie within the sheet, or at which the proposed paths stopped at over 2.1 Å from the middle on that side, if the way from there has the same top. A barrier is the path's top over that landing, so it leaves out the energy to get away again afterwards. The binding energy is the free atom's and the empty sheet's, less that of the deepest minimum that counts, which needn't lie on the path. A height is over the sheet's middle plane, as that lies about the atom. The solid metal is Mn started in its antiferromagnetic γ form, which in r²SCAN+rVV10 slides to bcc.", "empty_sheet": {"cell": "Ta16S31", "unstrained_lattice_constant_A": 3.325, "faces_are_alike": false, "widest_straight_channel_radius_to_the_nuclei_A": 1.9, "cell_moment_muB": {"rev-vdW-DF2": 0.0, "r²SCAN+rVV10": 0.07, "RPBE": 0.0}, "work_function_of_the_upper_face_eV": 5.92, "about": "This is the lowest form that was found from starts near the plain cut. One whose atoms have hopped to other sites could be lower.", "largest_move_as_the_opening_relaxed_A": 0.66}, "free_atom_moment_muB": {"rev-vdW-DF2": 5.0, "r²SCAN+rVV10": 5.0, "RPBE": 5.0}, "outcome": "In rev-vdW-DF2 the cell's moment is 4 μB at the upper landing and 1 at the top, so the barrier assumes that the spin changes freely on the way.", "energies": {"barrier_from_above_eV": {"rev-vdW-DF2": 2.06, "r²SCAN+rVV10": 2.96, "RPBE": 2.52}, "barrier_from_below_eV": {"rev-vdW-DF2": 2.26, "r²SCAN+rVV10": 2.98, "RPBE": 2.55}, "binding_energy_eV": {"rev-vdW-DF2": 3.2, "r²SCAN+rVV10": 3.07, "RPBE": 2.58}, "top_over_the_free_atom_eV": {"rev-vdW-DF2": -0.95, "r²SCAN+rVV10": -0.08, "RPBE": -0.02}, "deepest_minimum_over_the_solid_metal_eV": {"rev-vdW-DF2": 0.73}, "top_over_the_solid_metal_eV": {"rev-vdW-DF2": 2.99}, "deepest_minimum_over_an_adatom_on_the_perfect_sheet_eV": {"rev-vdW-DF2": 0.41, "r²SCAN+rVV10": 0.28, "RPBE": 0.42}, "top_over_an_adatom_on_the_perfect_sheet_eV": {"rev-vdW-DF2": 2.67, "r²SCAN+rVV10": 3.27, "RPBE": 2.97}}, "agreement": {"barrier_from_above": "The 3 functionals span 0.90 eV (44% of rev-vdW-DF2's value), and agree on the sign.", "binding_energy": "The 3 functionals span 0.62 eV (19% of rev-vdW-DF2's value), and agree on the sign.", "top_over_the_free_atom": "The 3 functionals span 0.93 eV (98% of rev-vdW-DF2's value), and agree on the sign."}, "rates": {"about": "log₁₀ of the passages a second of an atom at the upper landing, by Arrhenius's law with an assumed, and not calculated, attempt frequency of 10¹³ per second. It leaves out getting away on the far side, and the atom's leaving by easier ways.", "at_100_C": {"rev-vdW-DF2": -14.8, "r²SCAN+rVV10": -27.0, "RPBE": -21.0, "spread_in_decades": 12.2}, "at_400_C": {"rev-vdW-DF2": -2.4, "r²SCAN+rVV10": -9.2, "RPBE": -5.9, "spread_in_decades": 6.7}}, "landing_from_above": {"height_A": 2.03, "nearest_neighbours_A": {"S": [2.36, 2.36], "Ta": [2.73, 2.73]}, "guest_hirshfeld_moment_muB": 3.98, "guest_bader_charge_e": 0.49, "largest_move_of_a_sheet_atom_A": 0.68, "cell_moment_muB": {"rev-vdW-DF2": 4.32, "r²SCAN+rVV10": 4.81, "RPBE": 4.42}, "work_function_of_the_upper_face_eV": 5.67}, "landing_from_below": {"height_A": -2.03, "nearest_neighbours_A": {"S": [2.21, 2.21, 2.23], "Ta": [2.79, 2.79, 2.9]}, "guest_hirshfeld_moment_muB": 3.18, "guest_bader_charge_e": 0.73, "largest_move_of_a_sheet_atom_A": 0.19, "cell_moment_muB": {"rev-vdW-DF2": 3.85, "r²SCAN+rVV10": 5.81, "RPBE": 4.2}, "work_function_of_the_upper_face_eV": 5.85}, "top_of_the_path": {"height_A": -0.32, "nearest_neighbours_A": {"S": [2.21, 2.27, 2.29, 2.35], "Ta": [2.34, 2.43, 2.52]}, "guest_hirshfeld_moment_muB": 1.11, "guest_bader_charge_e": 0.44, "largest_move_of_a_sheet_atom_A": 1.81, "cell_moment_muB": {"rev-vdW-DF2": 1.46, "r²SCAN+rVV10": 2.54, "RPBE": 1.71}, "work_function_of_the_upper_face_eV": 5.8, "energy_of_bending_the_sheet_alone_eV": 2.11}, "path": {"about": "From above to below, in rev-vdW-DF2, without the finer mesh. Energies count from the landing from above, and the images' include the smearing's entropy.", "steps": [{"minimum_eV": 0.0, "height_A": 2.03, "nearest_neighbours_A": {"S": [2.36, 2.36], "Ta": [2.73, 2.73]}}, {"hop": "not climbed, as it looked far lower than the highest"}, {"minimum_eV": 0.03, "height_A": 1.46, "nearest_neighbours_A": {"S": [2.27, 2.27, 2.38], "Ta": [2.69, 2.69, 2.94]}}, {"hop": "climbed", "top_eV": 2.09, "images_height_A": [1.46, 1.41, 1.26, 1.01, 0.59, 0.27, -0.01, -0.07], "images_eV": [0.02, 0.07, 0.42, 1.14, 1.87, 2.08, 1.69, 1.54], "images_cell_moment_muB": [3.6, 3.4, 3.5, 3.5, 2.9, 1.3, 0.7, 0.5]}, {"minimum_eV": 1.56, "height_A": -0.07, "nearest_neighbours_A": {"S": [2.21, 2.3, 2.3, 2.33, 2.34], "Ta": [2.33, 2.44, 2.44]}}, {"hop": "climbed", "top_eV": 1.73, "images_height_A": [-0.07, -0.09, -0.0, -0.04, -0.01], "images_eV": [1.54, 1.6, 1.72, 1.59, 1.54], "images_cell_moment_muB": [0.5, 0.7, 1.6, 0.6, 0.5]}, {"minimum_eV": 1.56, "height_A": -0.01, "nearest_neighbours_A": {"S": [2.21, 2.3, 2.3, 2.33, 2.34], "Ta": [2.33, 2.44, 2.44]}}, {"hop": "climbed", "top_eV": 2.09, "images_height_A": [-0.01, -0.32, -1.13, -1.34, -1.58, -1.68, -1.99, -2.03], "images_eV": [1.54, 2.09, 1.08, 0.52, 0.04, 0.02, -0.12, -0.16], "images_cell_moment_muB": [0.5, 1.5, 3.2, 3.2, 3.5, 3.7, 4.0, 4.1]}, {"minimum_eV": -0.17, "height_A": -2.03, "nearest_neighbours_A": {"S": [2.21, 2.21, 2.23], "Ta": [2.79, 2.79, 2.9]}}], "crosses_this_far_from_the_axis_A": 2.1, "higher_paths_tops_eV": [2.62]}, "structures": {"about": "Cartesian positions in Å, from rev-vdW-DF2, of the guest and of 24 of the sheet's atoms about its way.", "cell": [[13.302, 0.0, 0.0], [-6.651, 11.52, 0.0], [0.0, 0.0, 17.0]], "empty": ["Ta -1.92 1.11 -0.05", "S 0.00 0.00 -0.91", "Ta -3.37 3.79 0.00", "S -1.64 2.89 1.57", "S -1.68 2.93 -1.62", "Ta 0.00 -2.22 -0.06", "S 1.67 -2.86 1.57", "S 1.70 -2.92 -1.63", "Ta 1.93 1.11 -0.06", "S 3.31 -0.02 1.57", "S 3.38 -0.01 -1.63", "Ta 0.00 3.83 -0.02", "S 1.64 2.88 1.57", "S 1.68 2.93 -1.63", "S 0.00 5.74 1.56", "S 0.00 5.75 -1.57", "Ta 3.33 -1.92 -0.02", "Ta 3.36 3.80 0.00", "Ta -4.97 1.02 0.00", "S -3.32 -0.02 1.57", "S -3.37 -0.01 -1.62", "Ta -3.32 -1.92 -0.02", "S -1.67 -2.86 1.57", "S -1.70 -2.92 -1.63"], "landing_from_above": ["Mn 0.00 1.21 1.99", "Ta -1.68 0.97 -0.15", "S 0.00 -0.04 -1.59", "Ta -3.34 3.81 0.02", "S -1.66 2.84 1.60", "S -1.66 2.92 -1.59", "Ta 0.00 -1.99 -0.07", "S 1.63 -2.80 1.57", "S 1.67 -2.89 -1.60", "Ta 1.68 0.97 -0.15", "S 3.24 -0.01 1.52", "S 3.36 -0.02 -1.62", "Ta 0.00 3.84 0.01", "S 1.66 2.84 1.60", "S 1.66 2.92 -1.59", "S 0.00 5.73 1.59", "S 0.00 5.75 -1.54", "Ta 3.31 -1.92 -0.02", "Ta 3.34 3.81 0.02", "Ta -4.95 0.97 0.01", "S -3.24 -0.01 1.52", "S -3.36 -0.02 -1.62", "Ta -3.31 -1.92 -0.02", "S -1.63 -2.80 1.57", "S -1.67 -2.89 -1.60"], "landing_from_below": ["Mn 0.00 1.72 -2.03", "Ta -1.92 1.16 -0.09", "S 0.00 -0.11 -0.75", "Ta -3.37 3.83 -0.01", "S -1.63 2.90 1.52", "S -1.79 3.00 -1.76", "Ta 0.00 -2.28 0.10", "S 1.72 -2.90 1.65", "S 1.67 -2.92 -1.56", "Ta 1.92 1.16 -0.09", "S 3.29 -0.02 1.55", "S 3.38 -0.02 -1.64", "Ta 0.00 3.89 -0.11", "S 1.63 2.90 1.52", "S 1.79 3.00 -1.76", "S 0.00 5.73 1.53", "S 0.00 5.79 -1.64", "Ta 3.32 -1.91 -0.01", "Ta 3.37 3.83 -0.01", "Ta -4.97 1.00 0.00", "S -3.29 -0.02 1.55", "S -3.38 -0.02 -1.64", "Ta -3.32 -1.91 -0.01", "S -1.72 -2.90 1.65", "S -1.67 -2.92 -1.56"], "top_of_the_path": ["Mn -0.15 1.80 -0.37", "Ta -2.31 0.91 -0.26", "S 0.07 0.01 0.91", "Ta -3.35 3.76 -0.17", "S -1.49 2.79 1.28", "S -1.57 2.89 -1.76", "Ta -0.01 -2.20 -0.01", "S 1.66 -2.95 1.59", "S 1.68 -2.82 -1.61", "Ta 2.15 1.09 0.41", "S 3.55 -0.16 1.80", "S 3.28 0.01 -1.43", "Ta 0.08 4.20 -0.09", "S 1.70 3.09 1.66", "S 1.61 2.73 -1.51", "S -0.01 5.92 1.54", "S 0.01 5.92 -1.70", "Ta 3.33 -1.96 0.06", "Ta 3.33 3.87 -0.03", "Ta -5.10 1.01 -0.11", "S -3.41 -0.09 1.55", "S -3.54 -0.14 -1.91", "Ta -3.36 -1.99 -0.12", "S -1.71 -2.91 1.53", "S -1.65 -2.87 -1.68"]}, "run_times": ["relaxation with rev-vdW-DF2 in our DFT code (3 atoms): 9 s on 8 vCPUs (AMD EPYC).", "starting structures, relaxed by the learned potential PET-MAD-S 1.6 (47 atoms): 53 s on 4 vCPUs (AMD EPYC).", "rev-vdW-DF2 relaxations in our DFT code, with searches for lower electronic states, 33 runs (47 to 48 atoms): 70 to 520 s each on 16 vCPUs (AMD EPYC, Intel Xeon).", "a search for resting places and paths, by the learned potential PET-MAD-S 1.6 (48 atoms): 1,230 s on 8 vCPUs (AMD EPYC).", "rev-vdW-DF2 climbing elastic band in our DFT code, with a search for lower electronic states at its top, 9 runs (48 atoms): 714 to 4,306 s each on 16 vCPUs (AMD EPYC, Intel Xeon).", "single points in our DFT code, with searches for lower electronic states, by rev-vdW-DF2, r²SCAN+rVV10, RPBE, 5 runs (1 to 48 atoms): 50 to 1,973 s each on 16 vCPUs (AMD EPYC, Intel Xeon).", "single points in our DFT code, with searches for lower electronic states, by rev-vdW-DF2 (47 atoms): 136 s on 16 vCPUs (AMD EPYC).", "rev-vdW-DF2 relaxation of the solid metal in our DFT code (2 atoms): 14 s on 8 vCPUs (AMD EPYC)."]}